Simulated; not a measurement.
{"formula": "CaCu2In", "space_group": "Pnma", "property": "orbital make-up of the electronic states", "method": {"name": "r²SCAN, with Löwdin's projections of the states", "program": "our DFT code", "known_error": "In our tests on 61 crystals, our DFT code and VASP agreed within 0.05 eV on a centre and 1 point on a share nine times in ten, but another choice of orbitals often changes a share by 10 to 60% of itself, and typically moves a centre by 0.1 eV, or by 0.3 for an early metal's d and 0.7 for a metal's p."}, "notes": ["Our DFT code projects the states on free atoms' orbitals, made orthogonal by Löwdin's method, and our own script averages over energy, so counts and shares are approximate.", "A shell's centre is the mean energy of the middle 80% of its filled states, over all its element's atoms, and its marks are the means around their 10% and 90% points. Its count includes its share of the bonds, so a formally empty shell has one too.", "Energies are from the Fermi level, and states are counted down to −12 eV, or −17 for In 5s and In 5p. A shell may have gaps between its marks, so its centre is a mean and needn't be a level. Weight in a distant band can pull a mark far out, and the centre too.", "Densities of states are of both spins, and are converged to about 5%, except beside narrow peaks and in dips. Those at the Fermi level are averaged over about 0.1 eV, so beside a steep edge they take in its tail.", "The rest of the states lies in shells that aren't named, such as most elements' outer s, or in no orbital, as between the atoms. Most metals' empty p shells aren't projected on, so their neighbours' counts and shares take in part of that weight.", "The empty d shell of Ca is projected on for the shares, and not for the counts.", "The d shell of Ca is wide enough to take in part of the neighbours' states, so its weight at the Fermi level can be too high.", "These states are calculated without spin–orbit coupling, which would split In 5p."], "caution": "The crystal's structure or ground state is in some doubt; see the notes after the results.", "structure": {"cell": {"a": 7.238, "b": 6.525, "c": 6.864}, "sites": [["Ca", "4c", 0.0078, 0.25, 0.1618], ["Cu", "8d", 0.1567, 0.0625, 0.5469], ["In", "4c", 0.3465, 0.25, 0.814]], "relaxed_in": "r²SCAN", "starting_structure": "a guess, made by putting other elements into a known structure and scaling its cell"}, "values": {"filled_shells": {"Cu 3d": {"electrons_per_atom": 9.8, "centre_eV": -3.12, "lower_mark_eV": -3.9, "upper_mark_eV": -2.4}, "In 5s": {"electrons_per_atom": 1.4, "centre_eV": -5.94, "lower_mark_eV": -8.0, "upper_mark_eV": -1.8}, "In 5p": {"electrons_per_atom": 3.1, "centre_eV": -2.43, "lower_mark_eV": -5.3, "upper_mark_eV": -0.4}}, "states_at_the_fermi_level_per_eV_per_atom": 0.3, "mean_states_per_eV_per_atom_in_ranges_from_the_fermi_level": {"−1.5 to 0 eV": 0.41, "−0.3 to 0 eV": 0.34, "0 to 0.3 eV": 0.25, "0 to 1.5 eV": 0.43}, "shares_at_the_fermi_level_percent": {"In 5p": 40, "Ca 3d": 21, "Cu 3d": 11, "In 5s": 3, "the rest": 25}, "states_at_the_fermi_level_per_eV_per_atom_of_its_element": {"Ca 3d": 0.26, "Cu 3d": 0.068, "In 5s": 0.032, "In 5p": 0.48}}, "ground_state": {"method": "r²SCAN", "program": "our DFT code", "energy_above_hull_meV_per_atom": 96, "magnetic_order": "none"}, "notes_on_the_results": {"notes": ["Within 1.5 eV of the Fermi level the density of states, per eV and atom and averaged over about 0.1 eV, is highest (0.64) at +1.15 eV. Within 1.5 eV of the Fermi level it is lowest (0.22) at +0.35 eV.", "The remaining notes are on the crystal's structure and ground state.", "The crystal's relaxation moved far from the starting structure.", "Another structure of this formula, one from Alexandria in space group Pmma, lies 68 meV per atom below the crystal."]}, "run_times": {"this_property": ["Our DFT code, r²SCAN single point with density of states, 2 runs (16 atoms, 150 k-points, 900-point k-mesh for the density of states): 64 to 93 s each on 16 vCPUs (Intel Xeon).", "Of these, the runs added for the analysis of the shells (methods run: r²SCAN) used 17 vCPU-minutes.", "Of these, the runs added for the analysis of the Fermi level (methods run: r²SCAN) used 25 vCPU-minutes.", "A calculation may also rest on runs that weren't added for it."]}}